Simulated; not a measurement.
{"formula": "RuSbTe", "space_group": "P2_1/c", "property": "point defect", "of": {"defect": "interstitial H"}, "method": {"name": "HSE06 supercell at one k-point, with the atoms held where r²SCAN left them after a search in PBEsol, and corrected for its size", "program": "VASP 6.6.1, with our DFT code for the band gap and the permittivities, our DFT code for the step to the valence-band top, and pydefect 0.10.1 for the correction", "known_error": "Hydrogen's levels were 0.09 eV from measured ones on average in eight semiconductors. Any check of this hybrid's levels against measurement, here or in the notes, used r²SCAN's step from the supercell's highest filled level to the valence-band top. None was repeated with the hybrid's own step, which is used here. That step is calculated in our DFT code, and is taken to be the same in VASP."}, "notes": ["Charges from +1 to −1 were calculated, in a supercell of 48 atoms whose images lie 9.8 Å apart. There, at one mean-value k-point, away from Γ, VASP relaxed 13 defect structures with PBEsol, and then, with r²SCAN, the best at each charge that the defect held. A relaxation stops, often at its first step in the second functional, once it is predicted to gain under 4 meV more in the first or 8 meV in the second, and that gain is counted. One that runs out of steps may have up to 50 meV left. The size correction (after Kumagai and Oba) uses a static permittivity of 30 to 31 by axis.", "Only its likeliest places were calculated, so a lower one may have been missed. Only the nearest neighbours are listed, so longer bonds may be left out."], "caution": "Some of these results are doubtful; see the notes after them.", "structure": {"cell": {"a": 6.648, "b": 6.565, "c": 6.712, "beta": 113.97}, "sites": [["Ru", "4e", 0.2233, 0.0003, 0.2062], ["Sb", "4e", 0.3591, 0.1396, 0.618], ["Te", "4e", 0.1538, 0.635, 0.3201]], "relaxed_in": "r²SCAN", "starting_structure": "a calculated one from the Materials Project"}, "values": {"host_band_gap_eV": 1.07, "stable_charges": [1, 0], "transition_levels": [{"charges": "+1/0", "above_valence_band_eV": 0.72, "below_conduction_band_eV": 0.34}]}, "ground_state": {"method": "r²SCAN", "program": "our DFT code", "energy_above_hull_meV_per_atom": 18, "magnetic_order": "none"}, "notes_on_the_results": {"notes": ["VASP then ran HSE06 on two of the defect's structures and on the perfect cell, with the atoms held. Those are the states that were stable in r²SCAN or might become so, and the hybrid hasn't tested any other charge. The valence-band top is the perfect cell's highest level, moved by HSE06's own step from its k-point to the true top, and the gap of 1.1 eV is HSE06's by our DFT code. These values leave out spin–orbit coupling, which hardly changes the ground state's gap. The step from the perfect cell's highest filled level to the valence-band top is 0.28 eV, by two HSE06 runs in our DFT code on r²SCAN's structures: the perfect supercell at its one k-point, and the crystal's own cell on a k-mesh. Having only one k-point shifts that level, usually downwards through the exact exchange, and counting the step from it cancels that error.", "As the Fermi level rises through the gap, the defect's charge goes from +1 to 0. (+1/0) lies 0.72 eV above the valence-band top and 0.34 eV below the conduction-band bottom. No negative state was found to be stable in the gap.", "Counting from the valence-band top, the study from r²SCAN's energies, in the same gap, has (+1/0) not settled.", "At a charge of +1, it has 1 Ru at 1.60 Å. At a charge of 0, with one unpaired electron and 46% of the atoms' spin on two Ru, it has 1 Ru at 1.59 Å.", "Not every starting structure settled in the search for a distortion that traps an electron at a charge of +1, so a lower state at a charge of 0 may have been missed.", "The remaining notes are on the crystal's structure and ground state.", "The crystal lies 18 meV per atom above another structure of this formula, one from our own calculations in space group P2_1/c too but with its atoms arranged differently.", "Without spin–orbit coupling, a narrow gap in r²SCAN of a compound of Sb, Te, Hg or Tl can be too wide as well as too narrow."]}, "run_times": {"this_property": ["Our DFT code, r²SCAN single point (12 atoms, 32 k-points): 10 s on 4 vCPUs (AMD EPYC).", "Our DFT code, HSE06 single point with band energies (12 atoms, 64 k-points, bands at 4 k-points): 3.8 min on 16 vCPUs (AMD EPYC).", "Our DFT code, HSE06 single point (12 atoms, 64 k-points): 2.6 min on 16 vCPUs (AMD EPYC).", "Our DFT code, r²SCAN single point with band energies (12 atoms, 72 k-points, bands at 4 k-points): 14 s on 4 vCPUs (AMD EPYC).", "Our DFT code, r²SCAN DFPT Γ-point phonons, permittivity and Born charges with their ground state (12 atoms, 96 k-points, further k-points of its own for the field's response): 2.8 min on 16 vCPUs (AMD EPYC).", "pydefect, finite-size charge corrections, 14 runs: 2 to 3 s each on 4 vCPUs, summing to 30 s.", "Our DFT code, HSE06 single point of the perfect supercell for the step to the valence-band top (48 atoms, 1 k-point): 35 s on 16 vCPUs (Intel Xeon).", "Our DFT code, HSE06 single point with band edges for the step to the valence-band top (12 atoms, 64 k-points): 37 s on 16 vCPUs (Intel Xeon).", "Its runs, timed or not, include those on the perfect crystal, and the semilocal search for the defect's structures."]}}